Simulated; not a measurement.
{"fragment": "CHCHCH", "formula": "C3H3", "face": "TaSi₂(10-12)", "about": "Part of a network of reactions for the thermal atomic layer deposition of TaSi2 on itself. The slab was cut from the crystal at rev-vdW-DF2's lattice (a = 4.800, c = 6.586 Å), and is 7.6 Å thick, with its lowest 52% of atoms held and Si outermost. In rev-vdW-DF2 it had the lowest surface energy of 24 endings of 6 low-index faces that aren't polar, each in its smallest cell, at chemical potentials midway between those of the film's equilibria with its two neighbouring solids. In rev-vdW-DF2's tests of this slab with Cl, CO and an adatom, a finer k-mesh than the energies' moved an energy of adsorption by up to 0.009 eV (0.6%), a wider cell (where the site was the same) by 0.01 eV (0.7%), and more held layers by 0.06 eV (3.8%), where the percentages are of those energies' mean size.", "method": "Plane-wave PAW DFT. rev-vdW-DF2 made the structures and vibrations, from starts that learned potentials proposed, and r²SCAN+rVV10, optB88-vdW and RPBE are single points on those structures. optB88-vdW is close kin to rev-vdW-DF2, so their agreement shows little, and RPBE has no dispersion, so it binds large fragments too weakly. A star marks what is adsorbed. Each fragment is alone in its cell on a clean face, where a film that grows is crowded and rough. Energies are electronic, with no zero-point energy unless they say so. The slab is Ta27Si60, with its lowest 45 atoms held, in a cell of 1.53 nm² by 22.5 Å, with a dipole correction. Its k-mesh is 2×2 shifted for structures and 3×3 shifted for energies, which are extrapolated from a Gaussian smearing of 0.2 eV. Each energy had a search for lower electronic states. rev-vdW-DF2's also tested for a magnet, and the other methods have spin only where it found one. Free molecules and solids were relaxed in rev-vdW-DF2 too, in cells and meshes of their own, and each method has one cutoff for them and the slab. Atoms count as bonded within 1.22 times the sum of their covalent radii plus 0.1 Å, and hollows of different stacking aren't told apart. Wavenumbers are with the slab held still, so by the reduced mass the stretch of a bond to one of its atoms is too low, by up to about half where that atom is much the lighter.", "search": "The learned potential PET-MAD relaxed 112 starts, which were made by docking it at random sites. It then tried 64 changes to the lowest. Another learned potential relaxed 144 more starts. DFT relaxed 4 of the proposed structures.", "known_errors": ["Against 9 binding energies of H, O and small molecules on Ru, Rh and Ir, derived from measurements, the mean absolute error was 0.33 eV (29% of the mean size) in rev-vdW-DF2, 0.49 (43%) in r²SCAN+rVV10, 0.33 (29%) in optB88-vdW and 0.29 (25%) in RPBE. In rev-vdW-DF2, all of them were too strong. RPBE's error is mostly that of NH₃ and two alkanes, which it binds too weakly or not at all. In rev-vdW-DF2, 7 differences between them of over 0.2 eV (0.61 on average) were 25% off, and 100% had the right sign. So rev-vdW-DF2 missed our pass mark (0.2 eV and 25%, with differences under 50% off and 85% right in sign). Trends between faces are barely tested. No measured case had a halogen, a precursor or a large ligand, or was on Mo or a compound.", "A random 75 early fragments were searched again, about three times as hard and from another seed. In rev-vdW-DF2 that found a state over 0.1 eV lower (3% of a mean formation energy) in 6 of them, by at most 0.8 eV. The larger ones among them had had about 50 to 65 starts on PET-MAD, where later ones have 112."], "first_starts_that_became_something_else_on_PET-MAD": {"cyclo[CHCHCH]*": 2, "CH2CCH*": 1}, "formation_energy_eV": {"reaction": "3 CH4(g) → CHCHCH* + 4.5 H2(g)", "rev-vdW-DF2": 2.34, "r²SCAN+rVV10": 2.51, "optB88-vdW": 2.34, "RPBE": 3.32, "range": "0.98 eV, 37% of their mean size (0.17 eV without RPBE)", "signs": "agree"}, "in_rev-vdW-DF2": {"bonded": "C to 1 Si and 1 Ta (×2); C to 1 Ta", "bonds_to_the_slab_Å": {"C1–Si(s)": [1.83], "C1–Ta(s)": [2.43], "C3–Ta(s)": [2.44], "C5–Si(s)": [1.85], "C5–Ta(s)": [2.4]}, "own_bonds_Å": {"C1–H2": 1.1, "C1–C3": 1.42, "C3–H4": 1.1, "C3–C5": 1.41, "C5–H6": 1.1}, "bader_charge_e": -1.81, "bader_charges_e": {"C1": -0.94, "H2": 0.05, "C3": -0.08, "H4": 0.04, "C5": -0.93, "H6": 0.04}, "work_function_eV": {"clean": 4.94, "with_it": 4.67}, "d_band_centre_of_the_bonded_atoms_when_clean_eV": 0.62, "largest_move_of_a_slab_atom_Å": 0.41, "wavenumbers_cm-1": "221 228 291 428 470 550 667 755 792 939 1049 1160 1290 1302 1421 2992 3006 3022", "poses_and_their_eV_above_it_on_the_structures_mesh": [["C to 1 Si and 1 Ta (×2); C to 1 Ta", 0.0], ["C to 1 Si and 1 Ta (×2)", 0.28], ["C to 1 Si and 1 Ta (×2)", 0.3], ["C to 1 Si and 1 Ta; C to 1 Ta; C to 1 Si and 2 Ta; H to 1 Ta", 0.35]], "structure_Å": "C1 0.00 0.00 1.20; H2 0.93 0.39 1.61; C3 -1.17 0.62 1.70; H4 -0.98 1.40 2.45; C5 -2.50 0.58 1.22; H6 -3.12 1.38 1.66; Ta(s) -1.14 0.95 -0.72; Si(s) 0.23 -1.26 -0.11; Si(s) -3.51 -0.42 0.03"}, "run_times": ["a search for a fragment's poses with the learned potential PET-MAD (93 atoms): 459 s on 16 vCPUs (AMD EPYC).", "relaxations with a learned potential, and not DFT (93 atoms): 23 s on one shared H100.", "rev-vdW-DF2 relaxation of a slab, 5 runs (87 to 93 atoms): 36 to 148 s each on 16 vCPUs (AMD EPYC).", "rev-vdW-DF2 single point on a slab, with a search for lower electronic states, 3 runs (87 to 93 atoms): 24 to 279 s each on 16 vCPUs (AMD EPYC).", "r²SCAN+rVV10 single point on a slab, with a search for lower electronic states, 2 runs (87 to 93 atoms): 109 to 162 s each on 16 vCPUs (AMD EPYC).", "optB88-vdW single point on a slab, with a search for lower electronic states, 2 runs (87 to 93 atoms): 45 to 206 s each on 16 vCPUs (AMD EPYC, Intel Xeon).", "RPBE single point on a slab, with a search for lower electronic states, 2 runs (87 to 93 atoms): 39 to 83 s each on 16 vCPUs (AMD EPYC, Intel Xeon).", "rev-vdW-DF2 force constants of an adsorbate by finite differences in the DFT code (93 atoms): 951 s on 16 vCPUs (AMD EPYC)."]}